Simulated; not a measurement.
{"formula": "BaAl3Ge", "space_group": "I4mm", "property": "orbital make-up of the electronic states", "method": {"name": "r²SCAN, with Löwdin's projections of the states", "program": "our DFT code", "known_error": "In our tests on 61 crystals, our DFT code and VASP agreed within 0.05 eV on a centre and 1 point on a share nine times in ten, but another choice of orbitals often changes a share by 10 to 60% of itself, and typically moves a centre by 0.1 eV, or by 0.3 for an early metal's d and 0.7 for a metal's p."}, "notes": ["Our DFT code projects the states on free atoms' orbitals, made orthogonal by Löwdin's method, and our own script averages over energy, so counts and shares are approximate.", "A shell's centre is the mean energy of the middle 80% of its filled states, over all its element's atoms, and its marks are the means around their 10% and 90% points. Its count includes its share of the bonds, so a formally empty shell has one too.", "Energies are from the Fermi level, and states are counted down to −17 eV. A shell may have gaps between its marks, so its centre is a mean and needn't be a level. Weight in a distant band can pull a mark far out, and the centre too.", "Densities of states are of both spins, and are converged to about 5%, except beside narrow peaks and in dips. Those at the Fermi level are averaged over about 0.1 eV, so beside a steep edge they take in its tail.", "The rest of the states lies in shells that aren't named, such as most elements' outer s, or in no orbital, as between the atoms. Most metals' empty p shells aren't projected on, so their neighbours' counts and shares take in part of that weight.", "The empty d shell of Ba is projected on for the shares, and not for the counts.", "The d shell of Ba is wide enough to take in part of the neighbours' states, so its weight at the Fermi level can be too high.", "These states are calculated without spin–orbit coupling, which would split Ba 5p."], "structure": {"cell": {"a": 4.597, "c": 10.909}, "sites": [["Ba", "2a", 0, 0, 0], ["Al", "2a", 0, 0, 0.3719], ["Al", "4b", 0, 0.5, 0.2472], ["Ge", "2a", 0, 0, 0.6182]], "relaxed_in": "r²SCAN", "starting_structure": "a calculated one from the Alexandria database"}, "values": {"filled_shells": {"Ba 5p": {"electrons_per_atom": 5.9, "centre_eV": -13.99, "lower_mark_eV": -14.2, "upper_mark_eV": -12.7}, "Al 3p": {"electrons_per_atom": 2.2, "centre_eV": -3.6, "lower_mark_eV": -9.1, "upper_mark_eV": -1.0}, "Ge 4s": {"electrons_per_atom": 1.4, "centre_eV": -9.05, "lower_mark_eV": -10.4, "upper_mark_eV": -4.0}, "Ge 4p": {"electrons_per_atom": 3.2, "centre_eV": -3.38, "lower_mark_eV": -6.5, "upper_mark_eV": -1.3}}, "states_at_the_fermi_level_per_eV_per_atom": 0.42, "mean_states_per_eV_per_atom_in_ranges_from_the_fermi_level": {"−1.5 to 0 eV": 0.26, "−0.3 to 0 eV": 0.33, "0 to 0.3 eV": 0.48, "0 to 1.5 eV": 0.49}, "shares_at_the_fermi_level_percent": {"Al 3p": 34, "Ba 5d": 28, "Ge 4p": 11, "Ge 4s": 7, "the rest": 19}, "states_at_the_fermi_level_per_eV_per_atom_of_its_element": {"Ba 5d": 0.6, "Al 3p": 0.24, "Ge 4s": 0.15, "Ge 4p": 0.24}}, "ground_state": {"method": "r²SCAN", "program": "our DFT code", "energy_above_hull_meV_per_atom": 62, "magnetic_order": "none"}, "notes_on_the_results": {"notes": ["Within 1.5 eV of the Fermi level the density of states, per eV and atom and averaged over about 0.1 eV, is highest (0.66) at +1.40 eV. Within 1.5 eV of the Fermi level it is lowest (0.18) at −0.95 eV."]}, "run_times": {"this_property": ["Our DFT code, r²SCAN single point with density of states, 2 runs (5 atoms, 9×9×9 k-mesh, 16×16×16 k-mesh for the density of states): 39 to 47 s each on 4 vCPUs.", "Of these, the runs added for the analysis of the shells (methods run: r²SCAN) used 2.6 vCPU-minutes.", "Of these, the runs added for the analysis of the Fermi level (methods run: r²SCAN) used 3.1 vCPU-minutes.", "A calculation may also rest on runs that weren't added for it."]}}